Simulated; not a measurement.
{"formula": "C7H7N3O2S", "space_group": "P-1", "property": "spin–orbit splittings at the band edges", "method": {"name": "r²SCAN with spin–orbit coupling", "program": "dft", "known_error": "In our tests on 11 semiconductors with no atom heavier than tellurium, r²SCAN's split-off energies were typically 5% under the measured ones (in Carrier and Wei, arXiv:cond-mat/0403409), while its gaps are usually too narrow, and its spin splittings have had only one test against measurement (Sakano et al., arXiv:1205.3005)."}, "notes": ["The bands, and so the gap, were made self-consistent with spin–orbit coupling, with no atom moved.", "The crystal has an inversion, which with time reversal keeps every level twofold, so no band's spins are split.", "Coordinates of k are in the reciprocal axes of the conventional cell."], "caution": "The crystal's structure or ground state is in some doubt; see the notes after the results.", "structure": {"cell": {"a": 7.244, "b": 8.528, "c": 7.662, "alpha": 72.07, "beta": 71.05, "gamma": 68.16}, "sites": [["C", "2i", 0.1801, 0.233, 0.2247], ["C", "2i", 0.2157, 0.261, 0.0281], ["C", "2i", 0.1925, 0.3517, 0.3052], ["C", "2i", 0.2549, 0.4142, 0.9127], ["C", "2i", 0.236, 0.501, 0.1883], ["C", "2i", 0.2644, 0.5344, -0.007], ["C", "2i", 0.2925, 0.095, 0.7846], ["H", "2i", 0.0981, 0.0706, 0.0435], ["H", "2i", 0.146, 0.1163, 0.3138], ["H", "2i", 0.1708, 0.3285, 0.4563], ["H", "2i", 0.2726, 0.4413, 0.7615], ["H", "2i", 0.2912, 0.6546, 0.9068], ["H", "2i", 0.4678, 0.8905, 0.4426], ["H", "2i", 0.5306, 0.1903, 0.7395], ["O", "2i", 0.2525, 0.5861, 0.4396], ["O", "2i", 0.2898, 0.7568, 0.1635], ["N", "2i", 0.1971, 0.1376, 0.9562], ["N", "2i", 0.2592, 0.6218, 0.2697], ["N", "2i", 0.4549, 0.1466, 0.6825], ["S", "2i", 0.2014, 0.9784, 0.7081]], "relaxed_in": "r²SCAN+rVV10", "starting_structure": "a measured one from the Crystallography Open Database"}, "values": {"r²SCAN_gap_without_the_coupling_eV": 1.87, "r²SCAN_gap_with_the_coupling_eV": 1.87, "valence_top_at": "Γ", "conduction_bottom_at": "zone-boundary point k = (0, 0, 0.5)", "valence_spin_splitting_meV": 0, "valence_spin_splitting_coefficient_α_eV_Å": 0, "conduction_spin_splitting_meV": 0, "conduction_spin_splitting_coefficient_α_eV_Å": 0}, "ground_state": {"method": "r²SCAN+rVV10", "program": "dft", "energy_above_hull_meV_per_atom": 325, "magnetic_order": "none"}, "notes_on_the_results": {"notes": ["Without the coupling, neither edge is a threefold level that lies clear of the other bands, so no split-off energy is given.", "The remaining notes are on the crystal's structure and ground state.", "Its volume ends 9% smaller and its cell's a ends 11% shorter than in the measured structure from which it began. The calculation leaves out thermal and zero-point expansion.", "In our tests on crystals of molecules, so narrow a gap in r²SCAN+rVV10 was typically 25 to 40% narrower than HSE06's, which may itself be too narrow."]}, "run_times": {"this_property": ["r²SCAN single point, 2 runs (40 atoms): 7 s (36 k-points) and 13 s (100 k-points) on 16 vCPUs (AMD EPYC).", "r²SCAN single point with band energies, 3 runs (40 atoms, 36 k-points): from 7 s (bands at 30 k-points) to 17 s (bands at 125 k-points) on 16 vCPUs (AMD EPYC), summing to 32 s.", "r²SCAN+SOC single point with band energies (40 atoms, 36 k-points, with a search for the band edges over many further k-points): 24 s on 16 vCPUs (AMD EPYC).", "Together these used 20 vCPU-minutes."]}}